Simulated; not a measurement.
{"formula": "SrZn2Ga2", "space_group": "I4/mmm", "property": "relaxed structure and formation energy", "method": {"name": "r²SCAN", "program": "dft", "known_error": "On alloys and other crystals with few anions or none in our tests, it missed measured formation enthalpies by 0.05 eV per atom and volumes by 1.5% on average."}, "notes": ["A learned potential took the relaxation's first steps, and DFT finished it. No distortion of lower symmetry was looked for, except any that an order of spins or orbitals brings, so the crystal may be unstable against one.", "The hull is built from a list of measured and predicted phases of these elements, in the same method. Most of those were relaxed by a learned potential and then loosely by DFT, which in a few left the potential's cell as it was.", "The states at the Fermi level are averaged over about 0.1 eV."], "structure": {"cell": {"a": 4.281, "c": 11.012}, "sites": [["Sr", "2a", 0, 0, 0], ["Zn", "4e", 0, 0, 0.3853], ["Ga", "4d", 0, 0.5, 0.25]], "relaxed_in": "r²SCAN", "before_relaxation": {"source": "a calculated one from the Open Quantum Materials Database", "space_group": "I4/mmm", "cell": {"a": 4.285, "c": 11.13}, "sites": [["Sr", "2a", 0, 0, 0], ["Zn", "4e", 0, 0, 0.3867], ["Ga", "4d", 0, 0.5, 0.25]]}}, "values": {"formation_energy_eV_per_atom": -0.382, "energy_above_hull_meV_per_atom": 38, "cohesive_energy_eV_per_atom": 2.46, "band_gap_eV": 0.0, "states_at_fermi_level_per_eV_per_atom": 0.35, "unenhanced_sommerfeld_coefficient_mJ_per_K2_per_mol_of_atoms": 0.84, "density_g_per_cm3": 5.89, "volume_Å3_per_atom": 20.18, "magnetic_order": "none", "dimensions_of_bonding": 3, "is_polar": false, "nearest_neighbours_Å": {"Zn–Zn": 2.53, "Zn–Ga": 2.61, "Sr–Zn": 3.28}, "neighbours": {"Sr": "8 Zn at 3.28 Å and 8 Ga at 3.49 Å", "Zn": "1 Zn at 2.53 Å, 4 Ga at 2.61 Å and 4 Sr at 3.28 Å", "Ga": "4 Zn at 2.61 Å, 4 Ga at 3.03 Å and 4 Sr at 3.49 Å [distorted cuboctahedron]"}, "lowest_mixture_of_other_formulas": [{"formula": "Sr4Zn51", "space_group": "R-3", "share_of_atoms": 0.41, "formation_energy_eV_per_atom": -0.219, "structure_is_from": "the Materials Project"}, {"formula": "SrGa2", "space_group": "P6/mmm", "share_of_atoms": 0.391, "formation_energy_eV_per_atom": -0.602, "structure_is_from": "the Materials Project"}, {"formula": "Sr2ZnGa7", "space_group": "P-4m2", "share_of_atoms": 0.199, "formation_energy_eV_per_atom": -0.468, "structure_is_from": "Alexandria"}], "energy_above_that_mixture_meV_per_atom": 37}, "notes_on_the_results": {"notes": ["The formation energy is relative to fcc Sr (ferromagnetic in r²SCAN, unlike the real metal; the moments lower it by about 8 meV per atom), hcp Zn and α-Ga.", "The crystal lies 38 meV per atom above another structure of this formula, one built by analogy with a form of SrCd₂Ga₂, in space group I4/mmm too but with its atoms arranged differently. That structure has a formation energy of −0.419 eV per atom and 20.1 Å³ per atom, and is listed with 5 atoms in its primitive cell. On its own mesh of k-points, that structure's gap is zero in r²SCAN.", "No lower state came from starting with parallel spins."]}, "run_times": {"relaxation_and_ground_state": ["The learned potential PET-MAD, first guess at the structure, which DFT may not use (5 atoms): 15 s on 4 vCPUs (AMD EPYC).", "r²SCAN single point, 5 runs (5 atoms): from 5 s (400 k-points, light settings) to 14 s (400 k-points, spin-polarised, light settings) on 4 vCPUs, summing to 48 s.", "r²SCAN relaxation, 2 runs (5 atoms): 20 s (400 k-points, 4 steps) and 28 s (864 k-points, 6 steps) on 4 vCPUs.", "r²SCAN single point with band energies (5 atoms, 512 k-points, bands at 199 k-points): 12 s on 4 vCPUs (AMD EPYC).", "Together these used 8.2 vCPU-minutes."]}}